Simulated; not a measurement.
{"formula": "K(NH3)2Br", "space_group": "C2/c", "property": "spin–orbit splittings at the band edges", "method": {"name": "r²SCAN with spin–orbit coupling", "program": "dft", "known_error": "In our tests on 11 semiconductors with no atom heavier than tellurium, r²SCAN's split-off energies were typically 5% under the measured ones (in Carrier and Wei, arXiv:cond-mat/0403409), while its gaps are usually too narrow, and its spin splittings have had only one test against measurement (Sakano et al., arXiv:1205.3005)."}, "notes": ["The bands, and so the gap, were made self-consistent with spin–orbit coupling, with no atom moved.", "The crystal has an inversion, which with time reversal keeps every level twofold, so no band's spins are split.", "The remaining notes are on the crystal's structure and ground state.", "The gap in r²SCAN+rVV10 is typically 20 to 30% too narrow, by our tests."], "values": {"r²SCAN_gap_without_the_coupling_eV": 4.67, "r²SCAN_gap_with_the_coupling_eV": 4.58, "valence_top_at": "Γ", "conduction_bottom_at": "Γ", "valence_spin_splitting_meV": 0, "valence_spin_splitting_coefficient_α_eV_Å": 0, "conduction_spin_splitting_meV": 0, "conduction_spin_splitting_coefficient_α_eV_Å": 0}, "structure": {"cell": {"a": 6.251, "b": 13.63, "c": 6.646, "beta": 118}, "sites": [["K", "4e", 0, 0.0236, 0.25], ["N", "8f", 0.1893, 0.1508, 0.6425], ["H", "8f", 0.0944, 0.2141, 0.6217], ["H", "8f", 0.1925, 0.3364, 0.4197], ["H", "8f", 0.207, 0.3567, 0.1853], ["Br", "4e", 0, 0.6048, 0.25]], "relaxed_in": "r²SCAN+rVV10", "starting_structure": "a calculated one from the Alexandria database"}, "ground_state": {"method": "r²SCAN+rVV10", "program": "dft", "energy_above_hull_meV_per_atom": 18, "magnetic_order": "none"}, "notes_on_the_results": {"notes": ["Without the coupling, neither edge is a threefold level that lies clear of the other bands, so no split-off energy is given."]}, "run_times": {"this_property": ["r²SCAN single point (20 atoms, 48 k-points): 11 s on 4 vCPUs (Intel Xeon).", "r²SCAN single point (20 atoms, 192 k-points): 9 s on 16 vCPUs (Intel Xeon).", "r²SCAN single point with band energies (20 atoms, 48 k-points, bands at 97 k-points): 20 s on 16 vCPUs (Intel Xeon).", "r²SCAN single point with band energies (20 atoms, 48 k-points, bands at 15 k-points): 11 s on 4 vCPUs (Intel Xeon).", "r²SCAN+SOC single point with band energies (20 atoms, 48 k-points, with a search for the band edges over many further k-points): 5 s on 16 vCPUs (AMD EPYC).", "Together these used 11 vCPU-minutes."]}}